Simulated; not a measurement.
{"formula": "PtGeS", "space_group": "P2_13", "property": "Bader charges", "method": {"name": "r²SCAN, with Bader's analysis of the density", "program": "our DFT code", "known_error": "In our tests on over 100 crystals, our DFT code's and VASP's mean charges of an element differed by 0.01 e in the median, and by about 0.3 e at most, in perchlorates, where our DFT code's match a calculation with all the electrons."}, "notes": ["A Bader charge is not an oxidation state: in a salt it's usually smaller, and in an alloy it also counts how the atoms share the space.", "Our own script averages the atoms' charges, and gives any maximum of the density on a bond between two like atoms of a non-metal or metalloid to those atoms.", "The values leave out spin–orbit coupling.", "The remaining notes are on the crystal's structure and ground state.", "The gap in r²SCAN is typically 20 to 30% too narrow, by our tests."], "structure": {"cell": {"a": 5.901}, "sites": [["Pt", "4a", 0.2508, 0.2508, 0.2508], ["Ge", "4a", 0.8636, 0.8636, 0.8636], ["S", "4a", 0.6357, 0.6357, 0.6357]], "relaxed_in": "r²SCAN", "starting_structure": "a guess, made by putting other elements into another crystal's structure, and relaxing or resizing it with learned potentials"}, "values": {"mean_charges_e": {"Pt": -0.3, "Ge": 0.88, "S": -0.57}, "mean_basin_volumes_Å3": {"Pt": 19.3, "Ge": 14.0, "S": 18.0}}, "ground_state": {"method": "r²SCAN", "program": "our DFT code", "energy_above_hull_meV_per_atom": 18, "magnetic_order": "none"}, "notes_on_the_results": {"notes": ["The remaining notes are on the crystal's structure and ground state.", "The crystal lies 18 meV per atom above another structure of this formula, one from the Materials Project in space group Pca2_1."]}, "run_times": {"this_property": ["Our DFT code, r²SCAN single point with Bader charges (12 atoms, 250 k-points): 21 s on 4 vCPUs (AMD EPYC)."]}}